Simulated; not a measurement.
{"formula": "BiP2O7", "space_group": "P2_1", "property": "electric field gradients and quadrupole couplings", "method": {"name": "r²SCAN", "program": "dft", "known_error": "In our tests on 74 crystals, 83 quadrupole couplings of various elements lay typically 10% from the measured ones, and within 25% four times in five, though small ones can be far off."}, "notes": ["The gradients are for atoms at rest. Vzz is the tensor's principal value of largest size. A coupling is the size of eQVzz/h, for the isotope's tabulated quadrupole moment Q (Stone, IAEA, INDC(NDS)-0833, 2021, and for Bi arXiv:2503.19488). A site's number counts its element's sites in the structure's order. The gradients are calculated with harder PAW data than usual, which can change the gradients at elements other than Bi by about a tenth.", "Spin–orbit coupling is left out, which can move the gradients at and beside Bi. In our tests it moved some heavy elements' by next to nothing, and Bi's in Bi₂Se₃ by over half."], "caution": "The crystal's structure or ground state is in some doubt; see the notes after the results.", "values": {"sites": {"Bi": {"Vzz_1e21_V_per_m2": 11.0, "asymmetry": 0.48, "Vzz_axis": "at 43° to its shortest bond (to O)", "isotope": "209Bi", "quadrupole_coupling_size_MHz": 113, "highest_NQR_line_MHz": 18.4}, "P1": {"Vzz_1e21_V_per_m2": 5.07, "asymmetry": 0.28}, "P2": {"Vzz_1e21_V_per_m2": 5.11, "asymmetry": 0.13}, "O1": {"Vzz_1e21_V_per_m2": 10.1, "asymmetry": 0.54, "isotope": "17O", "quadrupole_coupling_size_MHz": 6.28, "highest_NQR_line_MHz": 1.79}, "O2": {"Vzz_1e21_V_per_m2": 11.3, "asymmetry": 0.35, "isotope": "17O", "quadrupole_coupling_size_MHz": 7.03, "highest_NQR_line_MHz": 2.06}, "O3": {"Vzz_1e21_V_per_m2": 9.84, "asymmetry": 0.54, "isotope": "17O", "quadrupole_coupling_size_MHz": 6.09, "highest_NQR_line_MHz": 1.74}, "O4": {"Vzz_1e21_V_per_m2": 9.82, "asymmetry": 0.52, "isotope": "17O", "quadrupole_coupling_size_MHz": 6.08, "highest_NQR_line_MHz": 1.74}, "O5": {"Vzz_1e21_V_per_m2": 9.66, "asymmetry": 0.59, "isotope": "17O", "quadrupole_coupling_size_MHz": 5.98, "highest_NQR_line_MHz": 1.69}, "O6": {"Vzz_1e21_V_per_m2": 9.99, "asymmetry": 0.62, "isotope": "17O", "quadrupole_coupling_size_MHz": 6.19, "highest_NQR_line_MHz": 1.74}, "O7": {"Vzz_1e21_V_per_m2": 13.3, "asymmetry": 0.4, "isotope": "17O", "quadrupole_coupling_size_MHz": 8.24, "highest_NQR_line_MHz": 2.4}}}, "structure": {"cell": {"a": 5.111, "b": 8.579, "c": 7.375, "beta": 110.13}, "sites": [["Bi", "2a", 0.2164, 0, 0.225], ["P", "2a", 0.2012, 0.7319, 0.5982], ["P", "2a", 0.4072, 0.3166, 0.017], ["O", "2a", 0.059, 0.2004, 0.3502], ["O", "2a", 0.1103, 0.8298, 0.4159], ["O", "2a", 0.2167, 0.4579, -0.0276], ["O", "2a", 0.2586, 0.1605, -0.0017], ["O", "2a", 0.3576, 0.584, 0.5855], ["O", "2a", 0.3998, 0.8098, 0.1014], ["O", "2a", 0.4058, 0.8422, 0.7611]], "relaxed_in": "r²SCAN", "starting_structure": "a calculated one from the Materials Project"}, "ground_state": {"method": "r²SCAN", "program": "dft", "energy_above_hull_meV_per_atom": 109, "magnetic_order": "none"}, "notes_on_the_results": {"notes": ["By Löwdin's projections, Bi's p orbital along the axis of Vzz holds 0.45 electrons, and the two across it 0.48 each on average. These counts move charge from anions to cations, so they compare only between sites with like neighbours, and to about 0.03 electron. In our tests an imbalance of under 0.2 electron followed the gradient poorly.", "At P1, P2, O1, O2, O3, O4, O5, O6 and O7, a coarser mesh of k-points may change the gradient by up to a quarter, or by 0.04 × 10²¹ V/m² where it is small.", "The remaining notes are on the crystal's structure and ground state.", "By the formula's charges, its Bi has a partly filled s shell, so in the real crystal those ions may split into two valences and open a gap. In our tests BaBiO₃, SrBiO₃ and BiO₂ were metals with one Bi site, but had gaps in lower forms with two."]}, "run_times": {"this_property": ["r²SCAN single point with electric field gradients, 2 runs (20 atoms, 800 eV cutoff): 44 s (280 k-points) and 79 s (616 k-points) on 16 vCPUs (AMD EPYC).", "r²SCAN single point (20 atoms, 280 k-points): 33 s on 16 vCPUs (AMD EPYC).", "Together these used 42 vCPU-minutes."]}}